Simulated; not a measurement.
{"formula": "Ti2CSb", "space_group": "R-3m", "property": "Bader charges", "method": {"name": "r²SCAN, with Bader's analysis of the density", "program": "our DFT code", "known_error": "In our tests on over 100 crystals, our DFT code's and VASP's mean charges of an element differed by 0.01 e in the median, and by about 0.3 e at most, in perchlorates, where our DFT code's match a calculation with all the electrons."}, "notes": ["A Bader charge is not an oxidation state: in a salt it's usually smaller, and in an alloy it also counts how the atoms share the space.", "Our own script averages the atoms' charges, and gives any maximum of the density on a bond between two like atoms of a non-metal or metalloid to those atoms.", "Electrons between the atoms, as in an electride, count as an atom's unless the density has a maximum there.", "The values leave out spin–orbit coupling."], "structure": {"cell": {"a": 3.232, "c": 20.157}, "sites": [["Ti", "6c", 0, 0, 0.2807], ["C", "3a", 0, 0, 0], ["Sb", "3b", 0, 0, 0.5]], "relaxed_in": "r²SCAN", "starting_structure": "a calculated one from the Alexandria database"}, "values": {"mean_charges_e": {"Ti": 1.5, "C": -2.14, "Sb": -0.86}, "mean_basin_volumes_Å3": {"Ti": 9.8, "C": 14.3, "Sb": 26.8}}, "ground_state": {"method": "r²SCAN", "program": "our DFT code", "energy_above_hull_meV_per_atom": 55, "magnetic_order": "none"}, "notes_on_the_results": {"notes": ["The remaining notes are on the crystal's structure and ground state.", "Another structure of this formula, one from Alexandria in space group P6_3/mmc, lies 47 meV per atom below the crystal."]}, "run_times": {"this_property": ["Our DFT code, r²SCAN single point with Bader charges (4 atoms, 4,096 k-points): 27 s on 4 vCPUs (Intel Xeon)."]}}